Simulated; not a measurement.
{"formula": "Cs3K2TlBr6", "space_group": "C2/m", "property": "effective masses", "method": {"name": "r²SCAN+rVV10 without spin–orbit coupling or phonons, as the bare bands' conductivity masses, averaged over each edge's carriers at 300 K", "program": "The DFT code and BoltzTraP2 26.3.1"}, "notes": ["A carrier's mass is the harmonic mean over directions.", "The distance to the next band is the least at one k-point, among the states within 0.1 eV of the edge.", "Spin–orbit coupling on its heavy atoms can change the masses markedly.", "Values are capped at 50 mₑ. A heavier mass is only rough, and the interpolation's noise can make it far too light.", "Coordinates of k are in the reciprocal axes of the conventional cell.", "The remaining notes are on the crystal's structure and ground state.", "Without spin–orbit coupling, the gap in r²SCAN+rVV10 of a halide of Tl or Pb is typically about 10% too narrow.", "With spin–orbit coupling a gap in r²SCAN+rVV10 is usually too narrow, so it needn't be nearer the real one than the gap without."], "caution": "Some of these results are doubtful; see the notes after them.", "values": {"electron_mass_mₑ": 0.74, "electron_masses_by_direction_mₑ": {"along b": 0.41, "along c": 0.66, "normal to the bc plane": 17}, "electron_density_of_states_mass_mₑ": 1.2, "effective_density_of_conduction_states_at_300_K_per_cm3": 3.3e+19, "conduction_bottom_at": "zone-boundary point k = (1, 0, −0.5)", "distance_to_the_next_conduction_band_eV": 0.58, "hole_mass_mₑ": 3.4, "hole_masses_by_direction_mₑ": {"along c": 2.2, "along b": 2.3, "normal to the bc plane": "over 50"}, "hole_density_of_states_mass_mₑ": 5.2, "effective_density_of_valence_states_at_300_K_per_cm3": 3e+20, "valence_top_at": "zone-boundary point k = (0.5, 0.5, −0.5)", "distance_to_the_next_valence_band_eV": 0.66}, "structure": {"cell": {"a": 21.264, "b": 4.837, "c": 9.795, "beta": 103.92}, "sites": [["Cs", "2a", 0, 0, 0], ["Cs", "4i", 0.3352, 0, 0.6645], ["K", "4i", 0.3324, 0, 0.1643], ["Tl", "2c", 0, 0, 0.5], ["Br", "4i", 0.1622, 0, 0.6027], ["Br", "4i", 0.1726, 0, 0.0698], ["Br", "4i", 0.4921, 0, 0.2618]], "relaxed_in": "r²SCAN+rVV10", "starting_structure": "a calculated one from the Alexandria database"}, "ground_state": {"method": "r²SCAN+rVV10", "program": "dft", "energy_above_hull_meV_per_atom": 36, "magnetic_order": "none"}, "notes_on_the_results": {"notes": ["Holes, whose edge lies at the zone-boundary point k = (0.5, 0.5, −0.5): 2.18 mₑ along c, 2.32 along b and 220 normal to the bc plane, with a harmonic mean of 3.35. Their density-of-states mass, with all bands and valleys, is 5.20 mₑ. At the edge's own wavevector, the next band lies 0.83 eV lower. Among the states within 0.1 eV of the edge, that vertical distance falls to about 0.66 eV."], "on_the_method": {"known_error": "We have no test on bands as narrow as its holes', whose masses depend strongly on the functional, and whose real carriers often hop as small polarons."}}, "run_times": {"this_property": ["r²SCAN+rVV10 single point with band energies, 5 runs (12 atoms, 24 k-points): from 6 s (bands at 40 k-points) to 37 s (bands at 280 k-points) on 16 vCPUs, summing to 99 s.", "BoltzTraP2, band interpolation and Boltzmann transport (12 atoms, 3 bands, 509 irreducible k-points): 3 s on 4 vCPUs (Intel Xeon).", "Together these used 27 vCPU-minutes."]}}